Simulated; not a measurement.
{"formula": "Fe6AlB2", "space_group": "Immm", "property": "relaxed structure and formation energy", "method": {"name": "r²SCAN", "program": "dft", "known_error": "On magnetic metals in our tests, it missed measured formation enthalpies by 0.08 eV per atom and volumes by 2% on average. Its competing phases and elements may have used one too. Put on one zero, their energies agreed within 0.13 meV per atom in nine of ten, but about one magnetic run in fifty ended in another state."}, "notes": ["A learned potential took the relaxation's first steps, and DFT finished it. No distortion of lower symmetry was looked for, except any that an order of spins or orbitals brings, so the crystal may be unstable against one.", "The hull is built from a list of measured and predicted phases of these elements, in the same method. Most of those were relaxed by a learned potential and then loosely by DFT, which in a few left the potential's cell as it was.", "In our tests the cohesive energies of 22 transition metals missed by 0.4 eV per atom on average, and a compound carries its elements' errors in proportion.", "The states at the Fermi level are averaged over about 0.1 eV.", "A label such as Fe1 counts that element's sites, in the structure's order.", "The formation energy is relative to ferromagnetic bcc Fe, fcc Al and α-rhombohedral B.", "Our list of phases has no other structure of this formula, so none was compared.", "r²SCAN puts the magnetic metals Cr, Fe and Co too low in energy beside many of their compounds, so one that has been made can seem unstable, most of all where that element is among its competing phases. In our tests, the formation energies of CoSb, Co₂P, Zr₂Co, HfCo₂, FeGe, FeSi and Cr₃Si lay about 0.1 to 0.2 eV per atom above measured ones, but those of Pt's alloys with Cr or Fe (CrPt₃, FePt, FePt₃ and Fe₃Pt) lay about as far below.", "r²SCAN can give a metal moments that are too large, or that the real one lacks, and can choose the wrong order."], "structure": {"cell": {"a": 6.709, "b": 7.091, "c": 7.815}, "sites": [["Fe", "8l", 0, 0.2197, 0.2476], ["Fe", "8m", 0.2996, 0, 0.3184], ["Fe", "8n", 0.2916, 0.2004, 0], ["Al", "2a", 0, 0, 0], ["Al", "2c", 0.5, 0.5, 0], ["B", "4g", 0, 0.36, 0], ["B", "4j", 0.5, 0, 0.1109]], "relaxed_in": "r²SCAN", "before_relaxation": {"source": "a calculated one from the Alexandria database", "space_group": "Immm", "cell": {"a": 6.682, "b": 7.016, "c": 7.749}, "sites": [["Fe", "8l", 0, 0.2164, 0.247], ["Fe", "8m", 0.3005, 0, 0.3195], ["Fe", "8n", 0.2934, 0.1949, 0], ["Al", "2a", 0, 0, 0], ["Al", "2c", 0.5, 0.5, 0], ["B", "4g", 0, 0.3567, 0], ["B", "4j", 0.5, 0, 0.1156]]}}, "values": {"formation_energy_eV_per_atom": -0.149, "energy_above_hull_meV_per_atom": 89, "cohesive_energy_eV_per_atom": 5.03, "band_gap_eV": 0.0, "states_at_fermi_level_per_eV_per_atom": 0.5, "unenhanced_sommerfeld_coefficient_mJ_per_K2_per_mol_of_atoms": 1.17, "density_g_per_cm3": 6.85, "volume_Å3_per_atom": 10.33, "magnetic_order": "ferromagnetic", "kind_of_order_is_decided_in_this_method": true, "net_moment_μB_per_formula_unit": 14.16, "dimensions_of_bonding": 3, "is_polar": false, "nearest_neighbours_Å": {"B–B": 1.73, "Fe–B": 2.11, "Fe–Al": 2.42}, "neighbours": {"Fe1": "2 B at 2.18 and 2.27 Å, 8 Fe at 2.45 to 2.75 Å and 2 Al at 2.48 and 2.51 Å", "Fe2": "3 B (1 at 2.11 and 2 at 2.19 Å), 10 Fe at 2.45 to 2.87 Å and 1 Al at 2.46 Å", "Fe3": "3 B (2 at 2.17 and 1 at 2.26 Å), 2 Al at 2.42 and 2.54 Å and 10 Fe at 2.48 to 2.87 Å", "Al1": "8 Fe (4 at 2.42 and 4 at 2.48 Å) and 2 B at 2.55 Å", "Al2": "12 Fe (4 at 2.46, 4 at 2.51 and 4 at 2.54 Å) [icosahedron]", "B1": "1 B at 1.98 Å, 8 Fe (2 at 2.18, 4 at 2.19 and 2 at 2.26 Å) and 1 Al at 2.55 Å", "B2": "1 B at 1.73 Å and 8 Fe (2 at 2.11, 4 at 2.17 and 2 at 2.27 Å)"}, "shortest_distances_of_other_pairs_Å": {"Al–Al": 3.91}, "lowest_mixture_of_other_formulas": [{"formula": "Fe2B", "space_group": "I4/mcm", "share_of_atoms": 0.667, "formation_energy_eV_per_atom": -0.243, "structure_is_from": "the Materials Project"}, {"formula": "Fe2Al", "space_group": "P-3m1", "share_of_atoms": 0.333, "formation_energy_eV_per_atom": -0.227, "structure_is_from": "Alexandria"}], "energy_above_that_mixture_meV_per_atom": 89}, "run_times": {"relaxation_and_ground_state": ["The learned potential PET-OMat, first guess at the structure, which DFT may not use (18 atoms): 10 s on 4 vCPUs (AMD EPYC).", "r²SCAN single point, 10 runs (18 atoms): from 10 s (4×4×4 k-mesh, spin-polarised) to 77 s (256 k-points, spin-polarised, light settings) on 4 vCPUs, summing to 6.9 min.", "r²SCAN single point, 15 runs (spin-polarised): from 13 s (18 atoms, 256 k-points, light settings) to 2.7 min (36 atoms, 240 k-points) on 16 vCPUs (AMD EPYC), summing to 8.1 min.", "r²SCAN single point, 5 runs (36 atoms, spin-polarised): from 3 s (128 k-points, light settings) to 4 s (240 k-points) on one H100 GPU, summing to 18 s.", "r²SCAN relaxation (18 atoms, 6×6×6 k-mesh, spin-polarised, 7 steps): 42 s on 4 vCPUs (AMD EPYC 9R45).", "r²SCAN relaxation, 2 runs (spin-polarised): 23 s (18 atoms, 6×6×6 k-mesh, 9 steps) and 86 s (36 atoms, 120 k-points, 7 steps) on 16 vCPUs (AMD EPYC).", "r²SCAN relaxation (36 atoms, 120 k-points, spin-polarised, 6 steps): 5 s on one H100 GPU.", "r²SCAN single point, 2 runs (18 atoms, spin-polarised, light settings): 2.0 min (6×6×6 k-mesh) and 3.4 min (256 k-points) on 4 vCPUs.", "r²SCAN single point with band energies (18 atoms, 500 k-points, bands at 244 k-points, spin-polarised): 46 s on 16 vCPUs (AMD EPYC).", "Together these used 3.7 vCPU-hours and 24 s of an H100."]}}